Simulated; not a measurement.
{"material": "amorphous Si₉₅Y₅ oxynitride with 91% N", "family": "silicate glasses and oxynitrides", "design": {"base": "Si", "second": "Y", "second_percent": 5, "third": null, "third_percent": 0, "fourth": null, "fourth_percent": 0, "nitrogen": 91}, "nominal_atomic_percent": {"N": 52.4, "O": 5.18, "Si": 40.3, "Y": 2.12}, "method": "One cell of this glass, which learned potentials quenched from the melt and DFT then relaxed. One cell's values scatter about the glass's. Springs kept the hot anions from pairing. So fast a quench leaves more disorder than a real glass has, and the composition may really crystallise or unmix. VASP then calculated the cells in r²SCAN+rVV10 at one k-point, without spin. A cell counts as relaxed if no force is over 0.15 eV/Å. A learned potential proposes how the ions follow a strain or a field, and directions in which it slides are pinned. That can leave one cell's modulus a fifth too high. The moduli are Voigt's averages, an upper bound. Neighbours are counted within 1.32 times the cation's usual distance to its three nearest anions, and their means are over the cations. The mean bond length averages each kind of bond's median. The formation energy is from the elements' crystals and molecules, whose runs had their own cutoff and k-meshes, with no correction. The electrons' responses are plain r²SCAN's. The spectrum is of independent electrons on a finer mesh, with the empty bands raised by HSE06's shift. Tauc's line is fitted where α is 30,000 to 200,000 per cm, and no gap is given where it ends well below the cells' lowest transitions. The index is at 633 nm, from ε∞ in a finite field, with that spectrum's dispersion.", "check_against_measurements": {"summary": "Against measurements on dense films and bulk glasses of oxides and oxynitrides, this method's mean error, and its root-mean-square error in a change, were: density 1% low and 5% (45 cases); Young's modulus 18% low and 21% (29 cases); index 1% high and 3% (34 cases); dielectric constant κ 3% low and 37% (76 cases); Tauc gap 13% low and 23% (31 cases, and 1 with no value). Over amorphous materials of all sorts, they were 1% high and 2% for 50 bond lengths, and 1% high and 13% for 53 coordination numbers. No formation energy or thermal conductivity was compared.", "properties": {"density": {"bar": "met", "least_change_taken_as_resolved": "12%"}, "Young's modulus": {"bar": "missed, with an error in a change of 21% (23% among films), against a bar of 11% and 64% for predicting no change", "least_change_taken_as_resolved": "26%"}, "refractive index": {"bar": "missed, with an error in a change of 4.1% among films, against a bar of 3.5% and 19% for predicting no change", "least_change_taken_as_resolved": "7%"}, "dielectric constant κ": {"bar": "missed, with an error in a change of 37% (45% among films), against a bar of 15% and 90% for predicting no change", "least_change_taken_as_resolved": "45%"}, "Tauc gap": {"bar": "missed, with an error in a change of 23%, against a bar of 9% and 39% for predicting no change", "least_change_taken_as_resolved": "26%"}, "mean bond length": {"bar": "missed, with an error in a change of 2.7% among films, against a bar of 2% and 22% for predicting no change", "least_change_taken_as_resolved": "4%"}, "mean coordination number": {"bar": "missed, with an error in a change of 13% (15% among films), against a bar of 10% and 69% for predicting no change", "least_change_taken_as_resolved": "17%"}}}, "atoms_in_the_cell": {"N": 52, "O": 5, "Si": 40, "Y": 2}, "density_g_per_cm3": 3.13, "youngs_modulus_gpa": 237.722, "mean_coordination": 4.119, "mean_bond_length_angstrom": 1.772, "formation_energy_ev_per_atom": -1.288, "static_dielectric_constant": 8.917, "refractive_index": 2.009, "tauc_gap_ev": 4.418, "bulk_modulus_gpa": 152.759, "shear_modulus_gpa": 95.807, "electronic_dielectric_constant": 3.921, "hse06_gap_between_levels_at_gamma_ev": 4.087, "failures": [], "structure_from_the_learned_potential": {"cubic_cell_side_angstrom": 10.387, "positions_angstrom": {"N": [[3.078, 7.425, 7.625], [9.276, 5.326, 8.516], [5.486, 7.049, 9.189], [1.402, 9.843, 1.253], [5.944, 2.916, 3.967], [2.75, 5.502, 5.688], [10.142, 0.4, 9.445], [2.325, 7.168, 0.913], [8.267, 6.093, 3.192], [9.818, 3.913, 3.31], [9.168, 7.175, 5.249], [4.246, 8.984, 4.355], [7.882, 2.173, 9.403], [0.265, 7.018, 7.144], [6.428, 3.201, 6.969], [10.348, 1.867, 1.472], [5.256, 0.914, 5.895], [8.163, 1.561, 3.009], [8.778, 9.952, 1.176], [5.459, 9.083, 7.532], [3.549, 6.39, 3.369], [1.533, 5.676, 9.27], [3.933, 4.564, 7.607], [9.362, 2.287, 7.466], [8.133, 3.851, 1.312], [0.813, 5.834, 3.817], [2.622, 1.869, 1.078], [5.295, 6.714, 6.195], [4.337, 1.944, 8.335], [4.721, 8.175, 1.422], [1.65, 8.187, 4.976], [2.174, 0.478, 3.949], [9.901, 6.215, 0.71], [2.899, 2.428, 5.961], [7.743, 0.732, 6.669], [4.88, 5.523, 1.235], [0.424, 3.149, 9.663], [9.179, 4.717, 5.799], [1.524, 4.43, 1.415], [6.234, 7.532, 3.511], [0.1, 1.871, 5.366], [2.988, 10.119, 6.714], [10.136, 9.636, 6.813], [8.828, 8.316, 9.272], [1.028, 3.959, 7.159], [6.93, 8.748, 5.501], [7.474, 6.266, 0.332], [3.631, 9.291, 9.624], [6.337, 10.369, 2.846], [1.138, 8.483, 9.18], [5.975, 4.095, 9.579], [6.323, 9.679, 10.215]], "O": [[8.732, 9.096, 3.591], [3.996, 0.045, 2.1], [7.629, 6.792, 7.453], [1.959, 3.179, 3.73], [6.093, 2.225, 1.232]], "Si": [[7.884, 9.254, 10.33], [2.451, 0.55, 2.179], [10.148, 9.272, 8.57], [9.121, 2.772, 2.321], [2.619, 4.032, 6.566], [3.719, 9.012, 7.856], [5.04, 9.21, 2.774], [2.152, 8.719, 0.149], [2.751, 9.53, 4.985], [1.533, 7.077, 8.278], [9.515, 0.8, 6.388], [6.151, 7.432, 7.585], [1.048, 4.343, 3.048], [3.812, 1.258, 6.839], [9.648, 2.017, 9.187], [5.875, 5.735, 10.279], [3.792, 6.75, 1.742], [0.442, 4.547, 8.662], [9.516, 5.492, 4.24], [7.88, 7.78, 4.167], [7.059, 3.157, 0.169], [3.846, 6.119, 6.821], [8.509, 5.58, 1.569], [1.287, 2.846, 0.763], [0.139, 8.13, 5.86], [10.321, 0.257, 0.816], [5.486, 7.956, 4.973], [6.382, 10.044, 6.382], [6.454, 1.728, 2.82], [5.129, 8.482, 10.187], [8.866, 6.543, 9.711], [8.048, 10.255, 2.708], [2.227, 6.554, 4.41], [5.101, 3.493, 8.198], [1.746, 1.923, 4.734], [5.942, 2.389, 5.519], [1.202, 5.905, 0.569], [9.096, 6.133, 6.898], [7.615, 2.161, 7.677], [10.107, 3.359, 6.27]], "Y": [[4.483, 1.073, 0.022], [5.636, 5.32, 3.329]]}}, "structure_relaxed_by_dft": {"cubic_cell_side_angstrom": 10.382, "positions_angstrom": {"N": [[3.074, 7.429, 7.629], [9.266, 5.319, 8.501], [5.478, 7.048, 9.201], [1.418, 9.843, 1.255], [6.028, 2.869, 4.026], [2.741, 5.515, 5.702], [10.135, 0.383, 9.441], [2.341, 7.168, 0.899], [8.286, 6.097, 3.175], [9.832, 3.902, 3.305], [9.148, 7.155, 5.26], [4.235, 8.975, 4.347], [7.887, 2.161, 9.41], [0.242, 7.035, 7.153], [6.425, 3.204, 7.01], [10.352, 1.864, 1.445], [5.213, 0.909, 5.898], [8.196, 1.53, 2.999], [8.79, 9.917, 1.18], [5.455, 9.083, 7.538], [3.526, 6.38, 3.375], [1.525, 5.677, 9.256], [3.926, 4.562, 7.614], [9.368, 2.254, 7.466], [8.146, 3.842, 1.314], [0.807, 5.83, 3.817], [2.629, 1.88, 1.077], [5.283, 6.715, 6.208], [4.326, 1.941, 8.332], [4.731, 8.18, 1.44], [1.629, 8.192, 4.979], [2.171, 0.483, 3.949], [9.901, 6.222, 0.693], [2.858, 2.431, 5.969], [7.659, 0.903, 6.43], [4.892, 5.52, 1.27], [0.437, 3.14, 9.638], [9.144, 4.7, 5.789], [1.525, 4.435, 1.401], [6.238, 7.461, 3.542], [0.099, 1.89, 5.329], [2.968, 10.115, 6.715], [10.058, 9.652, 6.793], [8.811, 8.311, 9.256], [1.01, 3.975, 7.135], [6.922, 8.744, 5.502], [7.475, 6.252, 0.322], [3.629, 9.301, 9.625], [6.35, 10.345, 2.851], [1.134, 8.487, 9.173], [5.96, 4.084, 9.602], [6.324, 9.693, 10.213]], "O": [[8.737, 9.07, 3.597], [4.001, 0.076, 2.104], [7.612, 6.775, 7.455], [1.97, 3.186, 3.715], [6.104, 2.216, 1.257]], "Si": [[7.883, 9.256, 10.318], [2.448, 0.566, 2.181], [10.13, 9.258, 8.555], [9.133, 2.76, 2.317], [2.614, 4.035, 6.569], [3.703, 9.018, 7.856], [5.015, 9.24, 2.773], [2.158, 8.723, 0.145], [2.741, 9.531, 4.992], [1.527, 7.082, 8.271], [9.495, 0.829, 6.314], [6.14, 7.433, 7.593], [1.062, 4.352, 3.036], [3.794, 1.274, 6.826], [9.655, 1.998, 9.194], [5.867, 5.729, 10.291], [3.799, 6.752, 1.755], [0.436, 4.547, 8.646], [9.511, 5.469, 4.23], [7.876, 7.746, 4.164], [7.057, 3.153, 0.187], [3.839, 6.116, 6.838], [8.514, 5.579, 1.558], [1.297, 2.852, 0.743], [0.111, 8.133, 5.857], [10.325, 0.241, 0.816], [5.474, 7.936, 4.972], [6.327, 10.042, 6.348], [6.483, 1.714, 2.848], [5.132, 8.493, 10.193], [8.857, 6.543, 9.691], [8.058, 10.226, 2.705], [2.209, 6.558, 4.418], [5.098, 3.487, 8.199], [1.751, 1.934, 4.726], [6.171, 2.25, 5.566], [1.208, 5.913, 0.558], [9.075, 6.126, 6.887], [7.627, 2.217, 7.694], [10.097, 3.358, 6.251]], "Y": [[4.488, 1.102, 0.026], [5.596, 5.254, 3.381]]}}, "run_times": ["melt and quench on the learned potential PET-MAD-S 1.6 (with VASP's single points, to correct its pressure), 6 runs (97 to 99 atoms): 3,987 to 5,673 s each on 4 vCPUs (AMD EPYC).", "r²SCAN+rVV10 relaxation in VASP, 6 runs (97 to 99 atoms): 184 to 588 s each on 16 vCPUs (AMD EPYC, Intel Xeon).", "r²SCAN response to a field in VASP, 3 runs (99 atoms): 752 to 1,134 s each on 16 vCPUs (AMD EPYC).", "r²SCAN+rVV10 force constants in VASP, 3 runs (99 atoms): 389 to 686 s each on 16 vCPUs (AMD EPYC, Intel Xeon).", "r²SCAN+rVV10 elastic constants in VASP, 6 runs (97 to 99 atoms): 439 to 891 s each on 16 vCPUs (AMD EPYC, Intel Xeon).", "HSE06 levels in VASP, 4 runs (99 atoms): 63 to 328 s each on 16 vCPUs (AMD EPYC).", "r²SCAN optical spectrum in VASP, 4 runs (99 atoms): 218 to 832 s each on 16 vCPUs (AMD EPYC, Intel Xeon).", "r²SCAN response to a field in VASP, with no result: 114 s on 16 vCPUs (AMD EPYC)."]}